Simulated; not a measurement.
{"formula": "Sr2MgWO6", "space_group": "I4/m", "property": "point defect", "of": {"defect": "Nd on Sr's site"}, "method": {"name": "r²SCAN supercell at one k-point, searched from several starting structures in PBEsol, corrected for its size, and set against HSE06's band edges, with the 4f electrons of Nd held in the core, as many as Nd³⁺ has", "program": "VASP 6.6.1, with our DFT code for the band edges and the permittivity, and pydefect 0.10.1 for the correction", "known_error": "This sort of defect wasn't checked systematically, but donors' levels deeper than 0.1 eV were 0.4 eV from measured ones on average, and anion vacancies' 0.6 eV; any level at which the 4f shell of Nd gains or loses an electron is missing, and so is any charge that needs one; formation energies were 0.5 eV off for Schottky and Frenkel pairs, nearly all in halides, and a like calculation of neutral oxygen vacancies was 0.8 eV off."}, "notes": ["Charges from +1 to −1 were calculated, in a supercell of 60 atoms whose images lie 9.7 Å apart. There, at one mean-value k-point, away from Γ, VASP relaxed eight defect structures with PBEsol, and then, with r²SCAN, the best at each charge that the defect held. A relaxation stops, often at its first step in the second functional, once it is predicted to gain under 4 meV more in the first or 8 meV in the second, and that gain is counted. One that runs out of steps may have up to 50 meV left. The size correction (after Kumagai and Oba) uses a static permittivity of 19 to 22 by axis.", "Only the nearest neighbours are listed, so longer bonds may be left out. In such a compound of W, HSE06's gap may be too wide as well as too narrow, and the levels' depths err with it. The edges' error also passes into the formation energies of charged states, and of those with a shallow or localised carrier.", "The remaining notes are on the crystal's structure and ground state.", "In a wide-gap oxide of Ti, V, Nb, Ta, Mo or W, the gap in r²SCAN is typically 0 to 15% below the measured edge of absorption, by our tests."], "caution": "Some of these results are doubtful; see the notes after them.", "values": {"host_band_gap_eV": 4.46, "stable_charges": [1, 0], "further_charges_may_be_stable": true, "transition_levels": [{"charges": "+1/0", "above_valence_band_eV": 3.7, "below_conduction_band_eV": 0.76, "kind": "electron localised at the defect"}], "formation_energy_with_fermi_level_at_valence_band_top_eV": {"+1": -3.4, "0": 0.29}, "formation_energy_with_fermi_level_in_mid_gap_eV": -1.18, "growth_for_these_energies": {"favours_the_defect": "most", "chemical_potentials_from_elements_at_0_K_eV": {"Nd": -3.71, "Sr": -3.11}, "in_equilibrium_with": ["elemental W", "solid MgO from the Materials Project", "solid Nd₂WO₆ from the Materials Project", "solid SrNd₂WO₇ (structure by analogy)"]}, "unpaired_electrons_outside_4f_shells": {"+1": 0, "0": 1}, "capture_of_a_carrier": {"charge_before": 0, "captures": "hole", "zero_phonon_line_eV": 3.7, "relaxation_energy_eV": 0.93, "mean_phonon_energy_meV": 78, "huang_rhys_factor": 11.8, "classical_barrier_to_nonradiative_capture_eV": 2.08, "emission_peak_if_radiative_eV": 2.77, "emission_width_at_300_K_eV": 0.67}}, "structure": {"cell": {"a": 5.57, "c": 7.971}, "sites": [["Sr", "4d", 0, 0.5, 0.25], ["Mg", "2a", 0, 0, 0], ["W", "2b", 0, 0, 0.5], ["O", "4e", 0, 0, 0.259], ["O", "8h", 0.2238, 0.2946, 0]], "relaxed_in": "r²SCAN", "starting_structure": "a calculated one from the Materials Project"}, "ground_state": {"method": "r²SCAN", "program": "our DFT code", "energy_above_hull_meV_per_atom": 0, "magnetic_order": "none"}, "notes_on_the_results": {"notes": ["Aligned by the mean electrostatic potential, HSE06's valence-band top lies 0.74 eV below r²SCAN's, and its conduction-band bottom 0.38 eV above r²SCAN's, whose gap is 3.34 eV with the supercell's settings. These values leave out spin–orbit coupling, which narrows the ground state's gap by 0.02 eV. Unless it is said below, a deep level stays put while those edges move, so its depth changes by that edge's shift.", "At the level (+1/0) the electron is localised on a single W (one with 6 O neighbours). Its energy is taken from the orbital that it fills, in the distorted cell with that orbital empty, since r²SCAN would spread it out, and moves with the conduction-band bottom from r²SCAN to HSE06. It isn't known whether the defect can turn negative, since no starting structure put a second electron into the first one's distortion.", "At a charge of +1, it has 12 O at 2.49 to 3.03 Å, where Sr had 12 O at 2.61 to 3.01 Å. At a charge of 0 the defect has the localised electron. 71% of its orbital is on one W, with 13% in all on two O nearby. The W's 6 bonds to O, of 1.91 to 1.95 Å, lengthen by between 0.00 and 0.07 Å.", "At a charge of 0 the defect can capture a hole from the valence-band top, which frees 3.70 eV. The atoms then move, by 2.2 amu^½ Å in mass-weighted distance, and give 0.93 eV to phonons, so the emission peaks at 2.77 eV. Of that relaxation, 0.39 eV is the correction for the cell's size, mostly for the ions' polarisation beyond it. The motion and its forces are only those within the cell. By the forces that set off that motion, the phonons' mean energy is 78 meV, and so the Huang–Rhys factor is 12. That makes the band 0.63 eV wide at half its height in the cold, and 0.67 eV at 300 K. The two states' parabolas cross 2.1 eV up, which is the classical barrier to capture without light. Any error in HSE06's gap passes into these energies. Stiff modes rule the phonons' mean energy, so the Huang–Rhys factor is a lower bound. This isn't the light of a transition within Nd's own d or f shells, which wasn't calculated. The hole is taken from its band's edge, though by this method it first traps itself in this crystal, by 0.57 eV, which would lower the zero-phonon line by as much. In our tests in GaN, this method's emission peaks were 0.15 to 0.9 eV too low.", "The 4f electrons of Nd are held in the core, so any band edge, level or trapping that they would bring is left out. At a charge of −1 the extra electrons spread widely from each of the search's usual starting structures that settled in PBEsol, whose conduction band lies too low. A DX centre isn't ruled out.", "By this method an electron also traps itself in the perfect crystal, by 0.40 eV, so no more than the rest of its depth binds it to the defect.", "O₂ is taken as no richer than at 1000 K and 1 bar, and all else is at 0 K. With the Fermi level less than 3.40 eV above the valence-band top its energy is below zero, so it would form until it had pushed the Fermi level back."]}, "run_times": {"this_property": ["Our DFT code, HSE06 single point with band energies (10 atoms, 4×4×4 k-mesh, bands at 5 k-points): 20 s on 16 vCPUs (AMD EPYC).", "Our DFT code, r²SCAN single point with band energies (10 atoms, 6×6×6 k-mesh, bands at 4 k-points): 6 s on 4 vCPUs (AMD EPYC).", "Our DFT code, r²SCAN DFPT Γ-point phonons, permittivity and Born charges with their ground state (10 atoms, 4×4×4 k-mesh, further k-points of its own for the field's response): 9 s on 16 vCPUs (AMD EPYC).", "pydefect, finite-size charge corrections, 14 runs: 2 to 4 s each on 4 vCPUs, summing to 39 s.", "Its runs, timed or not, include those on the perfect crystal, and any on an element, but not those behind its hull of competing phases."]}}